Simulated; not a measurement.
{"formula": "LiGdS2", "space_group": "R-3m", "property": "effective masses", "method": {"name": "r²SCAN without spin–orbit coupling or phonons, as the bare bands' conductivity masses, averaged over each edge's carriers at 300 K", "program": "The DFT code and BoltzTraP2 26.3.1", "known_error": "We have no test on magnets, whose masses depend strongly on the functional."}, "notes": ["A carrier's mass is the harmonic mean over directions.", "The distance to the next band is the least at one k-point, among the states within 0.1 eV of the edge.", "The masses are averaged over magnetic domains.", "Spin–orbit coupling on its heavy atoms can change the masses markedly.", "The moments are held in their order, which a real crystal may have lost at 300 K. Another order, even of nearly the same energy, can halve or double a heavy mass.", "The remaining notes are on the crystal's structure and ground state.", "The gap in r²SCAN is typically 20 to 30% too narrow, by our tests.", "r²SCAN can choose the wrong magnetic order, or give one to a crystal that really has none."], "structure": {"cell": {"a": 3.955, "c": 18.542}, "sites": [["Li", "3a", 0, 0, 0], ["Gd", "3b", 0, 0, 0.5], ["S", "6c", 0, 0, 0.2504]], "relaxed_in": "r²SCAN", "starting_structure": "a calculated one from the Materials Project"}, "values": {"electron_mass_mₑ": 0.57, "electron_masses_by_direction_mₑ": {"in the ab plane": 0.55, "along c": 0.61}, "electron_density_of_states_mass_mₑ": 0.97, "effective_density_of_conduction_states_at_300_K_per_cm3": 2.4e+19, "distance_to_the_next_conduction_band_of_its_spin_eV": 0.03, "hole_mass_mₑ": 1.1, "hole_masses_by_direction_mₑ": {"in the ab plane": 2.4, "along c": 0.5}, "hole_density_of_states_mass_mₑ": 2.9, "effective_density_of_valence_states_at_300_K_per_cm3": 1.2e+20, "distance_to_the_next_valence_band_of_its_spin_eV": 0.1}, "ground_state": {"method": "r²SCAN", "program": "dft", "energy_above_hull_meV_per_atom": 0, "magnetic_order": "antiferromagnetic"}, "notes_on_the_results": {"notes": ["The magnetic cell is twice as large as the crystal's primitive cell. That folds the bands, so the next band can be the same one, brought from another wavevector."]}, "run_times": {"this_property": ["r²SCAN single point with band energies, 6 runs (8 atoms, 250 k-points, spin-polarised): from 8 s (bands at 258 k-points) to 14 s (bands at 280 k-points) on 16 vCPUs, summing to 68 s.", "BoltzTraP2, band interpolation and Boltzmann transport (8 atoms, 10 bands, 609 irreducible k-points): 9 s on 4 vCPUs (AMD EPYC).", "Together these used 19 vCPU-minutes."]}}